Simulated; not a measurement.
{"material": "monolayer BiOCl on NiSi₂(111)", "family": "contacts to monolayer semiconductors", "design": {"channel": "BiOCl", "contact": "NiSi2", "face": null}, "system": "monolayer BiOCl on NiSi₂(111)", "channel": "BiOCl", "contact": "NiSi₂", "contact_structure": "fluorite", "contact_face": "(111)", "method": "One unstrained sheet on a slab of the contact, relaxed in r²SCAN+rVV10 by our DFT code, with 0.1 eV of Gaussian smearing, from a structure that the learned potential PET-MAD had chosen and relaxed. The Fermi level and the electrostatic potential are from r²SCAN+rVV10 single points in our DFT code. The work of separation is from r²SCAN+rVV10 single points on the whole and its two parts, in our DFT code. The free sheet's HSE06 band edges, from our DFT code, with spin–orbit shifts from HSE06 runs with and without the coupling in our DFT code, are placed by the electrostatic potential at the sheet's innermost atoms. The values are the cells' weighted mean. The check against measurements used spin–orbit shifts from r²SCAN+rVV10 in VASP, and wasn't repeated with the shifts that are used here.", "check_against_measurements": {"summary": "Against published spectra of 18 monolayers on clean conductors (such as those of Bruix et al.), hole barriers were 0.20 eV off (root mean square, and 0.64 at worst), and the change from one channel to another 0.13 eV off, while three monolayer transistors' electron barriers (Xing et al. and Liu et al.) were 0.16 to 0.63 eV under the calculated ones. The change from one contact to another is much less sure: in those spectra it was 0.23 eV off, no better than predicting no change (0.20), and in devices, mostly of thicker flakes that were calculated as one sheet, it was 0.34 eV off against 0.42, a gain that rests on one laboratory's series, with only 5 of 14 large calculated changes measured at half their size or more. One more measured contact gave no result, as its relaxation didn't settle. A later comparison, with one spectrum each of MoSSe, WSSe, PtTe₂, phosphorene, arsenene and PbI₂ (such as that of Sakano et al.), was worse: their hole barriers were 0.38 eV off (0.73 for phosphorene), and a change of channel 0.41 eV, against 0.73 for predicting none. Beyond those, only the dichalcogenides of Mo and W, PtSe₂, InSe and GaSe were compared. The other properties, the metallic compounds and most of the other contacts weren't.", "properties": {"electron barrier": {"bar": "missed, with an error of 0.23 eV in a change of contact in spectra, against 0.20 for predicting no change, though it met the bar in devices and, over all the spectra, for a change of channel", "least_change_taken_as_resolved": "0.45 eV"}, "hole barrier": {"bar": "missed, with an error of 0.23 eV in a change of contact in spectra, against 0.20 for predicting no change, though it met the bar in devices and, over all the spectra, for a change of channel", "least_change_taken_as_resolved": "0.45 eV"}}, "failed": {"a barrier's change between two contacts, against spectra": "an error in a change of 0.23 eV, against a bar of 0.40 and 0.20 for predicting no change, though it beat that against devices"}}, "limits": "This is an ideal, clean and static contact to an undoped sheet, unlike a metal that is evaporated straight onto one. The free sheet's edges are moved rigidly, which leaves out the contact's screening of the gap and the mixing of their states. Barriers read from transistors can be far lower. Only pure Fe, Co and Ni have spin, and no charge density wave is looked for, though a contact's free top layer can relax into one. The sheet can shift one thin slab's work function by up to about 0.3 eV.", "caution": "Some of these results are doubtful; see the notes after them.", "definitions": "The electron barrier is the sheet's conduction edge less the Fermi level, and the hole barrier the Fermi level less its valence edge. The spacing is between the two facing planes of atoms. The work of separation parts the two without letting either relax.", "free_sheet": {"structure": "matlockite type", "lattice_A": [3.851, 3.851], "ionisation_energy_eV": 8.152, "electron_affinity_eV": 4.731}, "values": {"electron_barrier_eV": -0.209, "hole_barrier_eV": 3.63, "work_function_of_slab_underside_eV": 4.608, "vacuum_level_change_on_adding_sheet_eV": -0.056, "rigid_work_of_separation_J_per_m2": 0.255, "spacing_between_outer_planes_A": 3.213}, "cells": [{"contact_thickness": "9 planes", "contact_strains": [0.0133, -0.025], "area_A2": 74.17, "weight": 0.5, "values": {"electron_barrier_eV": -0.222, "hole_barrier_eV": 3.644, "work_function_of_slab_underside_eV": 4.58, "vacuum_level_change_on_adding_sheet_eV": -0.042, "rigid_work_of_separation_J_per_m2": 0.256, "spacing_between_outer_planes_A": 3.197}, "largest_force_eV_per_A": 0.008, "structure_from_learned_potential": {"cell_A": [[3.851, 0.0, 0.0], [0.0, 19.257, 0.0], [0.0, 0.0, 30.244]], "symbols": ["Bi", "Cl", "Bi", "O", "O", "Cl", "Bi", "Cl", "Bi", "O", "O", "Cl", "Bi", "Cl", "Bi", "O", "O", "Cl", "Bi", "Cl", "Bi", "O", "O", "Cl", "Bi", "Cl", "Bi", "O", "O", "Cl", "Si", "Si", "Si", "Si", "Si", "Si", "Ni", "Ni", "Ni", "Ni", "Ni", "Ni", "Si", "Si", "Si", "Si", "Si", "Si", "Si", "Si", "Si", "Si", "Si", "Si", "Ni", "Ni", "Ni", "Ni", "Ni", "Ni", "Si", "Si", "Si", "Si", "Si", "Si", "Si", "Si", "Si", "Si", "Si", "Si", "Ni", "Ni", "Ni", "Ni", "Ni", "Ni", "Si", "Si", "Si", "Si", "Si", "Si"], "positions_A": [[0.135, 0.307, 21.834], [2.063, 2.227, 23.234], [2.059, 2.244, 19.31], [0.135, 2.229, 20.559], [2.061, 0.304, 20.552], [0.126, 0.295, 17.811], [0.136, 4.158, 21.848], [2.063, 6.083, 23.24], [2.06, 6.086, 19.323], [0.136, 6.086, 20.578], [2.062, 4.154, 20.573], [0.142, 4.156, 17.902], [0.135, 8.017, 21.845], [2.062, 9.933, 23.238], [2.059, 9.932, 19.308], [0.135, 9.936, 20.557], [2.061, 8.017, 20.566], [0.127, 8.0, 17.869], [0.135, 11.859, 21.841], [2.063, 13.789, 23.244], [2.059, 13.79, 19.323], [0.136, 13.789, 20.582], [2.062, 11.858, 20.566], [0.137, 11.899, 17.864], [0.136, 15.711, 21.855], [2.062, 17.645, 23.237], [2.06, 17.624, 19.32], [0.135, 17.637, 20.561], [2.062, 15.718, 20.578], [0.139, 15.686, 17.882], [1.927, 16.066, 14.736], [0.008, 12.846, 14.729], [1.93, 9.642, 14.738], [0.005, 6.441, 14.72], [1.93, 3.224, 14.74], [0.008, 0.018, 14.731], [1.933, 13.899, 13.982], [0.003, 10.689, 13.964], [1.932, 7.479, 13.961], [0.002, 4.275, 13.969], [1.934, 1.059, 13.976], [0.001, 17.121, 13.976], [0.005, 14.954, 13.236], [1.929, 11.735, 13.232], [0.005, 8.532, 13.233], [1.928, 5.316, 13.232], [0.006, 2.115, 13.237], [1.927, 18.156, 13.226], [0.0, 17.118, 11.664], [1.926, 13.908, 11.664], [3.852, 10.698, 11.664], [1.926, 7.489, 11.664], [3.852, 4.279, 11.664], [1.926, 1.07, 11.664], [0.0, 14.978, 10.872], [1.926, 11.768, 10.872], [0.0, 8.559, 10.872], [1.926, 5.349, 10.872], [0.0, 2.14, 10.872], [1.926, 18.188, 10.872], [1.926, 16.048, 10.076], [0.0, 12.838, 10.076], [1.926, 9.629, 10.076], [0.0, 6.419, 10.076], [1.926, 3.21, 10.076], [0.0, 0.0, 10.076], [1.926, 18.188, 8.508], [3.852, 14.978, 8.508], [1.926, 11.768, 8.508], [3.852, 8.559, 8.508], [1.926, 5.349, 8.508], [0.0, 2.14, 8.508], [1.926, 16.048, 7.767], [0.0, 12.838, 7.767], [1.926, 9.629, 7.767], [0.0, 6.419, 7.767], [1.926, 3.21, 7.767], [0.0, 0.0, 7.767], [0.0, 17.118, 7.0], [1.926, 13.908, 7.0], [3.852, 10.698, 7.0], [1.926, 7.489, 7.0], [3.852, 4.279, 7.0], [1.926, 1.07, 7.0]]}, "structure_after_dft": {"cell_A": [[3.851, 0.0, 0.0], [0.0, 19.257, 0.0], [0.0, 0.0, 30.244]], "symbols": ["Bi", "Cl", "Bi", "O", "O", "Cl", "Bi", "Cl", "Bi", "O", "O", "Cl", "Bi", "Cl", "Bi", "O", "O", "Cl", "Bi", "Cl", "Bi", "O", "O", "Cl", "Bi", "Cl", "Bi", "O", "O", "Cl", "Si", "Si", "Si", "Si", "Si", "Si", "Ni", "Ni", "Ni", "Ni", "Ni", "Ni", "Si", "Si", "Si", "Si", "Si", "Si", "Si", "Si", "Si", "Si", "Si", "Si", "Ni", "Ni", "Ni", "Ni", "Ni", "Ni", "Si", "Si", "Si", "Si", "Si", "Si", "Si", "Si", "Si", "Si", "Si", "Si", "Ni", "Ni", "Ni", "Ni", "Ni", "Ni", "Si", "Si", "Si", "Si", "Si", "Si"], "positions_A": [[0.131, 0.305, 21.777], [2.057, 2.228, 23.163], [2.057, 2.24, 19.253], [0.131, 2.232, 20.514], [2.057, 0.303, 20.507], [0.132, 0.309, 17.867], [0.131, 4.163, 21.782], [2.057, 6.081, 23.167], [2.057, 6.087, 19.249], [0.131, 6.086, 20.514], [2.057, 4.16, 20.516], [0.132, 4.164, 17.882], [0.131, 8.014, 21.78], [2.057, 9.932, 23.168], [2.057, 9.932, 19.241], [0.131, 9.933, 20.512], [2.057, 8.01, 20.512], [0.128, 8.021, 17.86], [0.131, 11.857, 21.776], [2.057, 13.792, 23.168], [2.057, 13.786, 19.248], [0.131, 13.787, 20.516], [2.058, 11.859, 20.513], [0.134, 11.86, 17.882], [0.131, 15.706, 21.783], [2.057, 17.639, 23.163], [2.057, 17.629, 19.252], [0.131, 17.634, 20.508], [2.056, 15.712, 20.514], [0.127, 15.689, 17.861], [1.927, 16.088, 14.679], [-0.0, 12.878, 14.666], [1.927, 9.668, 14.706], [0.0, 6.456, 14.669], [1.928, 3.242, 14.672], [0.0, 0.034, 14.651], [1.926, 13.929, 13.967], [0.001, 10.72, 13.958], [1.926, 7.506, 13.96], [0.001, 4.298, 13.956], [1.927, 1.085, 13.962], [0.001, 17.14, 13.961], [0.0, 14.979, 13.248], [1.926, 11.76, 13.251], [0.001, 8.56, 13.258], [1.926, 5.347, 13.246], [0.001, 2.141, 13.246], [1.926, 18.18, 13.238], [0.0, 17.118, 11.674], [1.926, 13.908, 11.674], [3.852, 10.698, 11.674], [1.926, 7.489, 11.674], [3.852, 4.279, 11.674], [1.926, 1.07, 11.674], [0.0, 14.978, 10.889], [1.926, 11.768, 10.889], [0.0, 8.559, 10.889], [1.926, 5.349, 10.889], [0.0, 2.14, 10.889], [1.926, 18.188, 10.889], [1.926, 16.048, 10.11], [0.0, 12.838, 10.11], [1.926, 9.629, 10.11], [0.0, 6.419, 10.11], [1.926, 3.21, 10.11], [0.0, 0.0, 10.11], [1.926, 18.188, 8.534], [3.852, 14.978, 8.534], [1.926, 11.768, 8.534], [3.852, 8.559, 8.534], [1.926, 5.349, 8.534], [0.0, 2.14, 8.534], [1.926, 16.048, 7.818], [0.0, 12.838, 7.818], [1.926, 9.629, 7.818], [0.0, 6.419, 7.818], [1.926, 3.21, 7.818], [0.0, 0.0, 7.818], [0.0, 17.118, 7.114], [1.926, 13.908, 7.114], [3.852, 10.698, 7.114], [1.926, 7.489, 7.114], [3.852, 4.279, 7.114], [1.926, 1.07, 7.114]]}}, {"contact_thickness": "12 planes", "contact_strains": [0.0133, -0.025], "area_A2": 74.17, "weight": 0.5, "values": {"electron_barrier_eV": -0.195, "hole_barrier_eV": 3.617, "work_function_of_slab_underside_eV": 4.637, "vacuum_level_change_on_adding_sheet_eV": -0.069, "rigid_work_of_separation_J_per_m2": 0.255, "spacing_between_outer_planes_A": 3.228}, "largest_force_eV_per_A": 0.036, "structure_from_learned_potential": {"cell_A": [[3.851, 0.0, 0.0], [0.0, 19.257, 0.0], [0.0, 0.0, 33.36]], "symbols": ["Bi", "Cl", "Bi", "O", "O", "Cl", "Bi", "Cl", "Bi", "O", "O", "Cl", "Bi", "Cl", "Bi", "O", "O", "Cl", "Bi", "Cl", "Bi", "O", "O", "Cl", "Bi", "Cl", "Bi", "O", "O", "Cl", "Si", "Si", "Si", "Si", "Si", "Si", "Ni", "Ni", "Ni", "Ni", "Ni", "Ni", "Si", "Si", "Si", "Si", "Si", "Si", "Si", "Si", "Si", "Si", "Si", "Si", "Ni", "Ni", "Ni", "Ni", "Ni", "Ni", "Si", "Si", "Si", "Si", "Si", "Si", "Si", "Si", "Si", "Si", "Si", "Si", "Ni", "Ni", "Ni", "Ni", "Ni", "Ni", "Si", "Si", "Si", "Si", "Si", "Si", "Si", "Si", "Si", "Si", "Si", "Si", "Ni", "Ni", "Ni", "Ni", "Ni", "Ni", "Si", "Si", "Si", "Si", "Si", "Si"], "positions_A": [[0.134, 0.307, 24.95], [2.062, 2.227, 26.35], [2.058, 2.244, 22.425], [0.134, 2.23, 23.674], [2.06, 0.304, 23.668], [0.125, 0.296, 20.93], [0.134, 4.158, 24.963], [2.062, 6.083, 26.356], [2.058, 6.087, 22.439], [0.135, 6.086, 23.694], [2.061, 4.154, 23.688], [0.141, 4.156, 21.016], [0.134, 8.017, 24.961], [2.061, 9.933, 26.354], [2.058, 9.932, 22.423], [0.134, 9.937, 23.672], [2.06, 8.017, 23.682], [0.126, 8.001, 20.984], [0.134, 11.86, 24.956], [2.062, 13.789, 26.36], [2.058, 13.79, 22.439], [0.135, 13.789, 23.697], [2.06, 11.858, 23.682], [0.136, 11.898, 20.98], [0.134, 15.711, 24.97], [2.061, 17.645, 26.353], [2.058, 17.624, 22.434], [0.134, 17.637, 23.676], [2.061, 15.718, 23.693], [0.137, 15.686, 20.996], [1.927, 16.068, 17.846], [0.008, 12.848, 17.84], [1.93, 9.644, 17.85], [0.005, 6.443, 17.831], [1.93, 3.226, 17.852], [0.008, 0.02, 17.842], [1.933, 13.901, 17.088], [0.003, 10.691, 17.071], [1.932, 7.481, 17.069], [0.002, 4.277, 17.077], [1.934, 1.06, 17.083], [0.001, 17.123, 17.082], [0.005, 14.956, 16.347], [1.929, 11.737, 16.343], [0.004, 8.533, 16.344], [1.928, 5.317, 16.344], [0.006, 2.117, 16.348], [1.927, 18.158, 16.336], [0.0, 17.118, 14.781], [1.926, 13.908, 14.781], [3.852, 10.698, 14.781], [1.926, 7.489, 14.781], [3.852, 4.279, 14.781], [1.926, 1.07, 14.781], [0.0, 14.978, 13.974], [1.926, 11.768, 13.974], [0.0, 8.559, 13.974], [1.926, 5.349, 13.974], [0.0, 2.14, 13.974], [1.926, 18.188, 13.974], [1.926, 16.048, 13.203], [0.0, 12.838, 13.203], [1.926, 9.629, 13.203], [0.0, 6.419, 13.203], [1.926, 3.21, 13.203], [0.0, 0.0, 13.203], [1.926, 18.188, 11.65], [3.852, 14.978, 11.65], [1.926, 11.768, 11.65], [3.852, 8.559, 11.65], [1.926, 5.349, 11.65], [0.0, 2.14, 11.65], [1.926, 16.048, 10.882], [0.0, 12.838, 10.882], [1.926, 9.629, 10.882], [0.0, 6.419, 10.882], [1.926, 3.21, 10.882], [0.0, 0.0, 10.882], [0.0, 17.118, 10.071], [1.926, 13.908, 10.071], [3.852, 10.698, 10.071], [1.926, 7.489, 10.071], [3.852, 4.279, 10.071], [1.926, 1.07, 10.071], [0.0, 0.0, 8.508], [1.926, 16.048, 8.508], [0.0, 12.838, 8.508], [1.926, 9.629, 8.508], [0.0, 6.419, 8.508], [1.926, 3.21, 8.508], [0.0, 17.118, 7.772], [1.926, 13.908, 7.772], [3.852, 10.698, 7.772], [1.926, 7.489, 7.772], [3.852, 4.279, 7.772], [1.926, 1.07, 7.772], [1.926, 18.188, 7.0], [3.852, 14.978, 7.0], [1.926, 11.768, 7.0], [3.852, 8.559, 7.0], [1.926, 5.349, 7.0], [0.0, 2.14, 7.0]]}, "structure_after_dft": {"cell_A": [[3.851, 0.0, 0.0], [0.0, 19.257, 0.0], [0.0, 0.0, 33.36]], "symbols": ["Bi", "Cl", "Bi", "O", "O", "Cl", "Bi", "Cl", "Bi", "O", "O", "Cl", "Bi", "Cl", "Bi", "O", "O", "Cl", "Bi", "Cl", "Bi", "O", "O", "Cl", "Bi", "Cl", "Bi", "O", "O", "Cl", "Si", "Si", "Si", "Si", "Si", "Si", "Ni", "Ni", "Ni", "Ni", "Ni", "Ni", "Si", "Si", "Si", "Si", "Si", "Si", "Si", "Si", "Si", "Si", "Si", "Si", "Ni", "Ni", "Ni", "Ni", "Ni", "Ni", "Si", "Si", "Si", "Si", "Si", "Si", "Si", "Si", "Si", "Si", "Si", "Si", "Ni", "Ni", "Ni", "Ni", "Ni", "Ni", "Si", "Si", "Si", "Si", "Si", "Si", "Si", "Si", "Si", "Si", "Si", "Si", "Ni", "Ni", "Ni", "Ni", "Ni", "Ni", "Si", "Si", "Si", "Si", "Si", "Si"], "positions_A": [[0.132, 0.304, 24.914], [2.058, 2.228, 26.303], [2.058, 2.242, 22.391], [0.132, 2.233, 23.654], [2.058, 0.303, 23.646], [0.129, 0.307, 20.999], [0.132, 4.161, 24.924], [2.058, 6.08, 26.311], [2.058, 6.088, 22.392], [0.132, 6.086, 23.658], [2.058, 4.16, 23.658], [0.132, 4.164, 21.026], [0.132, 8.013, 24.925], [2.058, 9.933, 26.312], [2.058, 9.93, 22.386], [0.132, 9.933, 23.657], [2.057, 8.01, 23.658], [0.129, 8.022, 21.008], [0.132, 11.858, 24.918], [2.058, 13.793, 26.308], [2.058, 13.786, 22.387], [0.133, 13.786, 23.657], [2.059, 11.859, 23.655], [0.139, 11.868, 21.016], [0.132, 15.706, 24.923], [2.058, 17.639, 26.301], [2.059, 17.628, 22.39], [0.132, 17.634, 23.646], [2.058, 15.712, 23.654], [0.13, 15.692, 21.004], [1.926, 16.097, 17.786], [-0.001, 12.888, 17.778], [1.926, 9.676, 17.805], [-0.001, 6.466, 17.779], [1.926, 3.251, 17.783], [-0.001, 0.045, 17.761], [1.924, 13.94, 17.071], [-0.001, 10.731, 17.062], [1.925, 7.518, 17.062], [-0.0, 4.309, 17.06], [1.925, 1.096, 17.065], [-0.001, 17.152, 17.066], [-0.001, 14.987, 16.353], [1.925, 11.77, 16.355], [-0.0, 8.568, 16.359], [1.925, 5.353, 16.351], [-0.001, 2.149, 16.35], [1.925, 18.189, 16.343], [0.0, 17.118, 14.781], [1.926, 13.908, 14.781], [3.852, 10.698, 14.781], [1.926, 7.489, 14.781], [3.852, 4.279, 14.781], [1.926, 1.07, 14.781], [0.0, 14.978, 13.989], [1.926, 11.768, 13.989], [0.0, 8.559, 13.989], [1.926, 5.349, 13.989], [0.0, 2.14, 13.989], [1.926, 18.188, 13.989], [1.926, 16.048, 13.203], [0.0, 12.838, 13.203], [1.926, 9.629, 13.203], [0.0, 6.419, 13.203], [1.926, 3.21, 13.203], [0.0, 0.0, 13.203], [1.926, 18.188, 11.666], [3.852, 14.978, 11.666], [1.926, 11.768, 11.666], [3.852, 8.559, 11.666], [1.926, 5.349, 11.666], [0.0, 2.14, 11.666], [1.926, 16.048, 10.876], [0.0, 12.838, 10.876], [1.926, 9.629, 10.876], [0.0, 6.419, 10.876], [1.926, 3.21, 10.876], [0.0, 0.0, 10.876], [0.0, 17.118, 10.089], [1.926, 13.908, 10.089], [3.852, 10.698, 10.089], [1.926, 7.489, 10.089], [3.852, 4.279, 10.089], [1.926, 1.07, 10.089], [0.0, 0.0, 8.517], [1.926, 16.048, 8.517], [0.0, 12.838, 8.517], [1.926, 9.629, 8.517], [0.0, 6.419, 8.517], [1.926, 3.21, 8.517], [0.0, 17.118, 7.805], [1.926, 13.908, 7.805], [3.852, 10.698, 7.805], [1.926, 7.489, 7.805], [3.852, 4.279, 7.805], [1.926, 1.07, 7.805], [1.926, 18.188, 7.094], [3.852, 14.978, 7.094], [1.926, 11.768, 7.094], [3.852, 8.559, 7.094], [1.926, 5.349, 7.094], [0.0, 2.14, 7.094]]}}], "notes_on_the_results": {"notes": ["in the slab's own method the sheet's conduction edge lies at +0.00 eV from the Fermi level, so with 0.1 eV of smearing electrons enter that band and hold the Fermi level there; the electron barrier uses HSE06's edge with its spin–orbit shift, which lies at −0.21 eV from that one", "a negative electron barrier means that there is none, and its size is overstated, by up to 0.21 eV, since in the slab's own method, which has no spin–orbit coupling, that band begins to fill so much later"]}, "run_times": ["starting structure from the learned potential PET-MAD, 2 runs (84 to 102 atoms): 38 to 44 s each on 16 vCPUs (AMD EPYC).", "r²SCAN+rVV10 relaxation in our DFT code (84 atoms): 968 s on 16 vCPUs (AMD EPYC).", "r²SCAN+rVV10 single point in our DFT code, 2 runs (84 to 102 atoms): 138 to 224 s each on 60 vCPUs (Intel Xeon).", "r²SCAN+rVV10 single points on the whole and its two parts in our DFT code (84 atoms): 224 s on 16 vCPUs (AMD EPYC).", "r²SCAN+rVV10 relaxation in our DFT code (102 atoms): 226 s on 60 vCPUs (AMD EPYC).", "r²SCAN+rVV10 single points on the whole and its two parts in our DFT code (102 atoms): 161 s on 60 vCPUs (Intel Xeon).", "HSE06 run on the free sheet of BiOCl for its spin–orbit shifts, without the coupling, started from r²SCAN, in our DFT code (6 atoms): 737 s on 16 vCPUs (Intel Xeon).", "HSE06 run on the free sheet of BiOCl for its spin–orbit shifts, with the coupling, started from r²SCAN, in our DFT code (6 atoms): 1,462 s on 16 vCPUs (Intel Xeon)."]}